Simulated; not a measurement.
{"formula": "DyFe2PaO8", "space_group": "I-4m2", "property": "refractive index and optical absorption", "method": {"name": "r²SCAN+U by independent particles, moved to HSE06's gap, without excitons, local fields, phonons or spin–orbit coupling", "program": "our DFT code", "known_error": "We have no test on magnets or with 4f electrons held in the core, and in our tests on 54 other crystals with direct gaps over 1.2 eV, it missed the refractive index measured below the gap by 3% on average."}, "notes": ["Spin–orbit coupling, which is left out, narrows the band gap by an estimated 0.10 eV, and may move the onsets by as much.", "HSE06 can hold up moments and open a false gap in a compound that is really a metal, as many with one d electron or a mixed valence are.", "The onsets share the error of HSE06's gap. In our tests on 44 magnetic insulators of 3d metals, HSE06 missed the measured gap, mostly an edge of absorption, by 0.7 eV on average, and was usually too wide.", "The remaining notes are on the crystal's structure and ground state.", "Few compounds of Pa have been made, so a missing competing phase is likelier than usual.", "Dy is calculated as trivalent, with its 4f electrons held in the core, so their moment and levels are left out. Its PAW file is pslibrary's, regenerated with an added f projector that was set by agreement with VASP.", "The ground state's band edges weren't searched for again with spin–orbit coupling, so its gap with that may be too wide. VASP's runs for spin–orbit coupling didn't start from the ground state's filling of the orbitals, and with a U they may have ended in others.", "In our tests on oxides, the gap in r²SCAN with a U missed measured ones by 0.5 eV on average, and was about as often too wide as too narrow.", "The ground state's values with spin–orbit coupling are our DFT code's without it, plus the changes that VASP finds in r²SCAN+U, since our DFT code can't add it with our PAW files that hold 4f electrons in the core.", "r²SCAN+U can choose the wrong magnetic order, or give one to a crystal that really has none."], "caution": "Some of these results are doubtful; see the notes after them.", "values": {"refractive_index_at_long_wavelengths": 2.34, "electronic_permittivity": 5.46, "refractive_index_at_589_nm": 2.83, "refractive_index_at_589_nm_by_polarisation": {"across c": 2.84, "along c": 2.83}, "birefringence_at_long_wavelengths": 0.32, "birefringence_at_589_nm": 1.011, "abbe_number": null, "onset_of_direct_absorption_at_1_per_μm_eV": 1.85, "onset_above_band_gap_eV": 0.31, "onset_of_direct_absorption_at_10_per_μm_eV": 2.0, "direct_absorption_at_589_nm_per_μm": 18, "efficiency_of_an_ideal_solar_cell_0.5_μm_thick_by_direct_absorption_percent": 21.1}, "structure": {"cell": {"a": 6.998, "c": 6.55}, "sites": [["Dy", "2a", 0, 0, 0], ["Fe", "2b", 0, 0, 0.5], ["Fe", "2c", 0, 0.5, 0.25], ["Pa", "2d", 0, 0.5, 0.75], ["O", "8i", 0.1933, 0, 0.3013], ["O", "8i", 0.3247, 0, 0.9307]], "relaxed_in": "r²SCAN+U (U = 2.5 eV on Fe)", "starting_structure": "a calculated one from the Alexandria database"}, "ground_state": {"method": "r²SCAN+U", "program": "our DFT code", "energy_above_hull_meV_per_atom": 195, "magnetic_order_without_4f_moments": "antiferromagnetic"}, "notes_on_the_results": {"notes": ["Every transition is moved up by 1.08 eV, which makes the least direct gap 1.75 eV, as in HSE06. The band gap in HSE06 is 1.55 eV, and without phonons nothing is absorbed between the two.", "The transition across r²SCAN+U's least direct gap is forbidden or nearly so: its Kane energy 2|p|²/m is under 0.01 eV. No transition at that point up to 3.0 eV higher has a mean Kane energy of 1 eV.", "Some polarisation reaches 1 per μm at 1.83 eV, and at 1.93 eV all of them do, a spread of 0.10 eV. By axis, it is first reached at 1.85 eV across c and 1.88 eV along c.", "Up to 9 eV, the mean ε₂, smoothed by 0.1 eV, has peaks of 3.0 at 2.1 eV, 3.1 at 2.9 eV, 5.8 at 5.8 eV and 2.9 at 8.2 eV.", "Light of 589 nm lies above the direct gap, so the index there is the real part of a complex one, which we haven't tested and which can change fast with the wavelength. The mean index doesn't rise from 656 nm to 486, where it is 2.83 and 2.41, so it has no Abbe number.", "Sunlight (AM1.5G) offers 27.4 mA/cm² above the band gap of 1.55 eV, of which a film 500 nm thick on a mirror, with no reflection at its front, absorbs 18.5 by direct transitions. With only the radiative loss of a perfect absorber with that gap, a film's efficiency would be 21.1%. That is as uncertain as the absorption near the edge.", "The shift exceeds the gap that it corrects, so the strength of the absorption near the edge is uncertain. Where that absorption is strong, the index is uncertain too, even at long wavelengths. In a magnet one shift for all transitions is crude, and those within an ion's own shell, which colour many such crystals, are missing. Its magnetic order, with its orbitals, has less symmetry than the given structure, and so adds to any difference between polarisations. Domains, or warmth, would average that part out. If p, d or f levels of Pa form a band edge, spin–orbit coupling mixes them, which can brighten a weak or forbidden transition, though not one that parity forbids, and can shrink the spread between polarisations. The 4f electrons of Dy are held in the core, so every transition from or to them is missing, and the real crystal can absorb light below these onsets. r²SCAN+U misplaces the f levels of Pa, so the transitions from or to them are unreliable.", "The order of its spins splits polarisations that the given structure makes alike, so the spread of the onsets is unsure, and the birefringence may owe something to that order.", "The remaining notes are on the crystal's structure and ground state.", "In its magnetic order, a distortion shifts atoms by up to 0.01 Å, which is averaged out in the structure that is given."]}, "run_times": {"this_property": ["Our DFT code, HSE06 single point with band energies (24 atoms, 30 k-points, bands at 6 k-points, spin-polarised): 7.7 min on 16 vCPUs (AMD EPYC).", "Our DFT code, r²SCAN+U single point with independent-particle optics, 2 runs (24 atoms, 128 k-points, spin-polarised): 2.0 min (1 k-point for the optics, 85 empty bands) and 32 min (124 empty bands, k·p interpolation between the k-points) on 16 vCPUs (Intel Xeon).", "Together these used 11 vCPU-hours."]}}